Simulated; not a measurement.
{"formula": "Tl2CaCl3F", "space_group": "Immm", "property": "spin–orbit splittings at the band edges", "method": {"name": "r²SCAN with spin–orbit coupling", "program": "dft", "known_error": "In our tests on 11 semiconductors with no atom heavier than tellurium, r²SCAN's split-off energies were typically 5% under the measured ones (in Carrier and Wei, arXiv:cond-mat/0403409), while its gaps are usually too narrow, and its spin splittings have had only one test against measurement (Sakano et al., arXiv:1205.3005)."}, "notes": ["The bands, and so the gap, were made self-consistent with spin–orbit coupling, with no atom moved.", "The crystal has an inversion, which with time reversal keeps every level twofold, so no band's spins are split.", "Coordinates of k are in the reciprocal axes of the conventional cell.", "The remaining notes are on the crystal's structure and ground state.", "Without spin–orbit coupling, the gap in r²SCAN+rVV10 of a halide of Tl or Pb is typically about 10% too narrow.", "With spin–orbit coupling a gap in r²SCAN+rVV10 is usually too narrow, so it needn't be nearer the real one than the gap without."], "structure": {"cell": {"a": 4.298, "b": 5.302, "c": 16.661}, "sites": [["Tl", "4i", 0, 0, 0.3507], ["Ca", "2a", 0, 0, 0], ["Cl", "2d", 0.5, 0, 0.5], ["Cl", "4i", 0, 0, 0.1662], ["F", "2b", 0, 0.5, 0.5]], "relaxed_in": "r²SCAN+rVV10", "starting_structure": "a calculated one from the Alexandria database"}, "values": {"r²SCAN_gap_without_the_coupling_eV": 3.49, "r²SCAN_gap_with_the_coupling_eV": 3.21, "valence_top_at": "near k = (0, 0.51, 0.01)", "conduction_bottom_at": "zone-boundary point k = (0.5, 0, 0.5)", "valence_spin_splitting_meV": 0, "valence_spin_splitting_coefficient_α_eV_Å": 0, "conduction_spin_splitting_meV": 0, "conduction_spin_splitting_coefficient_α_eV_Å": 0}, "ground_state": {"method": "r²SCAN+rVV10", "program": "dft", "energy_above_hull_meV_per_atom": 82, "magnetic_order": "none"}, "notes_on_the_results": {"notes": ["Without the coupling, neither edge is a threefold level that lies clear of the other bands, so no split-off energy is given."]}, "run_times": {"this_property": ["r²SCAN single point, 2 runs (7 atoms): 6 s (64 k-points) and 10 s (240 k-points) on 4 vCPUs (Intel Xeon).", "r²SCAN single point with band energies, 2 runs (7 atoms, 64 k-points): 7 s (bands at 12 k-points) and 10 s (bands at 59 k-points) on 4 vCPUs (Intel Xeon).", "r²SCAN+SOC single point with band energies (7 atoms, 64 k-points, with a search for the band edges over many further k-points): 4 s on 16 vCPUs (AMD EPYC).", "Together these used 3.3 vCPU-minutes."]}}